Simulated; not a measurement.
{"property": "binding of a point defect to a dislocation", "host": "BP", "host_structure": "zinc-blende", "dislocation": "30° Shockley partial", "burgers_vector": "1/6⟨112⟩, 1.85 Å long", "line": "⟨110⟩", "glide_plane": "{111}", "core": "B core", "form": "glide set, with its core atoms paired along the line", "defect": "interstitial Be", "series": ["Interstitials at the 30° Shockley partial (B core) in BP, by defect", "Interstitial Be at the dislocations of BP, by dislocation"], "definition": "The defect's energy in the perfect crystal less that at its best place found at the core, each over the same cell without it, so that a positive value means attraction. The defect is defined by the atoms added and removed, and may take any shape. The main value has the Fermi level at the middle of each method's own gap, and on each side the charge that HSE06 makes stable there, among those found. The cores' own bands keep their filling.", "cell": "A periodic cell of 576 atoms, 12.8 Å long along the line, has two straight dislocations of opposite sign, joined by a ribbon of intrinsic stacking fault. Each lies 15 Å from the nearest other, and the cell was strained to cancel its mean stress, except along the line. The two cores are chemically unlike, and can carry opposite charges, which shifts each one's electrostatic potential. One dislocation takes the defect.", "method": "Plane-wave PAW DFT in our DFT code, at 0 K, with no vibrations or spin–orbit coupling. Every run has a cutoff of 330 eV (the middle of its fade, and below the program's default for many elements) and Gaussian smearing of 0.01 eV. r²SCAN relaxed the structures, at its own lattice. The values in HSE06 and a dielectric-dependent r²SCAN hybrid (11.4% exact exchange, which is 1/ε∞ in r²SCAN) are single points on those. Each supercell's energy follows our DFT code's search for lower electronic states, magnetic ones included. The reference is a perfect supercell of 576 atoms with the same length along the line. Forces are under 0.02 eV/Å, at the k-point (¼, ¼, ¼). Charged cells have Kumagai and Oba's correction, with r²SCAN's static permittivity (a mean of 8.8), and the two cells are aligned by the potential at the atoms farthest from the cores. A charge counts only where our own test finds its carriers bound to the defect, and not spread through the cell or along a core. A carrier that only a hybrid's own relaxation would trap is missed.", "search": "At the core the learned potential PET-MAD made 192 relaxations, from unlike hollows and other places and from random leaps. At each charge of the main search another learned potential relaxed 144 starts. In 168 more in all, the interstitial had changed places with a near atom. DFT relaxed 38 structures: the lowest of those, and at other charges its own lowest. The perfect crystal was searched likewise, with 8 in DFT.", "known_errors": "This kind of calculation missed its small check against measurements. In Si, r²SCAN binds neutral O 44% and neutral B 90% more strongly than measured, and neutral Au 53% more weakly, though measurements average over sites. A weaker check of sites, mostly against images of nitride alloys, passed with 9 of 10: in eight cases in GaN, AlN and diamond (four from one experiment) r²SCAN puts the solute on the observed side of the core, as its size alone would, and in GaN it picks the dislocation that gathers more Al, but not the one that gathers more Mg. Binding energies in other hosts, and the charge levels, are unchecked. In 15 repeats, a cell with 1.8 times the atoms changed r²SCAN's binding by 0.025 eV (3%) on average, and by up to 0.08 eV (20%) for a charged dopant in GaAs. In 5, a longer line changed it by 0.016 eV (1%) on average. In 29 random cases, two searches from different seeds, one twice as wide and neither with exchanges of atoms, gave main values within 0.05 eV in 25. For a vacancy and an interstitial in SiC they differed by 0.6 and 0.7 eV (19 and 66%). In 6 cases the energy at some charge differed by over 0.1 eV, so the other charges and the levels are less sure. On 67 bindings in 14 semiconductors, r²SCAN in VASP differed by 0.024 eV (2%) on average, and at most by 0.18 eV (43%), for Cu in InP. That leaves out five in which VASP ended in another spin state, and those in which it gave no value. In 58 tests of r²SCAN, PBEsol and RPBE on small cells, these settings gave forces within 0.5% of those at 600 eV with the default cores.", "doubts": ["Some of these results are doubtful; see the notes after them."], "charge": {"at_the_core": 0, "in_the_perfect_crystal": 2}, "binding_energy_eV": {"r²SCAN": 1.3, "HSE06": 1.14, "dielectric-dependent r²SCAN hybrid": 1.31}, "by_charge": {"+2": {"r²SCAN at the core": "4 B + 4 P at 1.84–2.26 Å, 0.0 μB", "r²SCAN in the perfect crystal": "4 B + 6 P at 1.98–2.33 Å, 0.0 μB"}, "+1": {"r²SCAN at the core": "2 B + 2 P at 1.84–2.25 Å, 1.0 μB", "r²SCAN in the perfect crystal": "4 B + 6 P at 1.98–2.33 Å, 0.9 μB", "binding_eV": {"r²SCAN": 1.62, "HSE06": 1.68}}, "0": {"r²SCAN at the core": "4 P at 2.06–2.14 Å, 0.0 μB", "r²SCAN in the perfect crystal": "4 P + 6 B at 2.06–2.29 Å, 0.0 μB, and metastable, as freeing carriers to a band gains 0.72 eV"}, "−2": {"r²SCAN at the core": "changes the other dislocation's bonds, probably by passing carriers to it", "r²SCAN in the perfect crystal": "not calculated"}}, "charge_levels": {"about": "Transitions between the charges that count, in eV above the perfect crystal's valence edge, so with no shallow, hydrogen-like ones. HSE06 has only the charges that r²SCAN makes stable, or nearly so, in or near its gap, at the core or in the crystal. The core's are given only within the window in which the clean core stays neutral, as judged by the clean array's bands and by opening a bond to trap two carriers.", "r²SCAN": {"crystal's_gap": 1.42, "in_the_perfect_crystal": {"+2/+1": 1.1}, "window": [0.15, 1.15], "at_the_core": {"+2/+1": 0.44, "+1/0": 0.64}, "binding_eV_with_the_Fermi_level_at_the_window's_ends": [2.13]}, "HSE06": {"crystal's_gap": 1.96, "in_the_perfect_crystal": {"+2/+1": 1.61}, "window": [0.16, 1.69], "at_the_core": {"+2/+1": 0.76, "+1/0": 0.89}, "binding_eV_with_the_Fermi_level_at_the_window's_ends": [2.48]}}, "by_place": {"about": "r²SCAN's binding at each unlike place that it relaxed, with the charge +2 there and in the perfect crystal.", "columns": ["x from the core's middle (Å)", "y", "the clean site's volume (% over the crystal's)", "nearest atoms", "binding (eV)"], "rows": [[-0.8, 1.3, -3.1, "4 B + 4 P at 1.84–2.26 Å"], [0.0, 0.7, 3.3, "2 B + 2 P at 1.86–2.25 Å"], [-0.7, 1.1, 1.6, "3 B + 4 P at 1.93–2.39 Å"], [0.2, -1.3, 3.8, "3 B + 4 P at 1.89–2.32 Å"], [0.2, -1.0, 1.2, "4 B + 2 P at 1.87–2.33 Å"], [-2.4, -1.5, 3.1, "4 B + 5 P at 1.95–2.39 Å"], [0.6, 0.6, 3.7, "2 B + 3 P at 1.90–2.31 Å"], [0.2, -1.2, 3.8, "3 B + 3 P at 1.90–2.14 Å"], [-1.3, -4.1, 3.6, "4 B + 6 P at 1.98–2.40 Å"], [3.4, -1.7, 2.3, "3 B + 5 P at 1.93–2.35 Å"]]}, "structures_in_r²SCAN": {"about": "Of the main states. Atoms are given in Å from the guest, with z along the line, and at the core y normal to {111}. The crystal's nearest neighbours are 1.96 Å apart. An interstitial's clean site is the six nearest atoms of the clean cell. A Löwdin charge depends on its basis, and suits only a comparison of the two places.", "clean_core": {"period_ang": 6.42, "in_6.42_ang_of_line": {"rings_of_3_4_5_or_7_atoms": {"5": 3}, "atoms_without_their_four_usual_neighbours": {"B bonded to 1 B and 3 P": 2}}, "shortest_and_longest_bonds_ang": {"B–P": [1.9, 2.07], "B–B": [1.89, 1.89]}, "least_and_greatest_bond_angle_deg": [88, 128]}, "at_the_core": {"ang_from_the_core's_middle": 2.6, "side": "the extra half-plane's (compressed)", "clean_site's_Voronoi_volume_percent_over_the_crystal's": 2.5, "nearest_atoms": "4 P at 2.06–2.14 Å", "host_atoms_that_moved_over_0.3_bonds": 2, "Lowdin_charge_e": 1.39, "moment_added_to_the_cell_muB": 0.0, "atoms": ["Be 0.00 0.00 0.00", "P 0.24 2.04 0.15", "P -0.98 -0.68 1.68", "P 1.95 -0.73 -0.12", "P -0.75 -0.81 -1.82", "B -2.52 0.18 -1.33", "B -0.63 2.67 -1.44", "B -1.07 -2.64 1.27", "B 0.20 -0.05 3.14", "B 1.80 -2.70 -0.29", "B 2.91 -0.06 1.48", "B -0.66 2.68 1.79", "P -0.12 -3.33 -0.35", "B 2.89 -0.05 -1.70", "B 2.09 2.64 0.07", "B 0.20 -0.05 -3.36", "P -2.46 2.08 -1.26"]}, "in_the_perfect_crystal": {"nearest_atoms": "4 B + 6 P at 1.98–2.33 Å", "host_atoms_that_moved_over_0.3_bonds": 0, "Lowdin_charge_e": 1.62, "moment_added_to_the_cell_muB": 0.0, "charge_correction_eV": 0.42, "atoms": ["Be 0.00 0.00 0.00", "B -1.87 -0.66 0.00", "B 0.00 1.99 0.00", "B 0.94 -0.66 -1.62", "B 0.94 -0.66 1.62", "P -1.90 1.34 0.00", "P -0.95 -1.35 -1.65", "P 0.96 1.34 -1.65", "P -0.95 -1.35 1.65", "P 0.96 1.34 1.65", "P 1.91 -1.35 0.00"]}}, "notes_on_the_results": {"doubts": ["Atoms over two bonds from the defect moved by up to 0.5 Å, so the core has shifted or been rebuilt, and the value holds for one defect in each 13 Å of line."]}, "run_times": ["r²SCAN relaxation of the host alone in the dipole's cell, with a search for lower electronic states, in our DFT code (576 atoms): 23 s on one H100.", "a search of a defect's sites and shapes, with the learned potential PET-MAD, 2 runs (576 atoms): 472 to 1,746 s each on 16 vCPUs (AMD EPYC 9755, Intel Xeon 6975P-C).", "r²SCAN relaxation of the defect in the dipole's cell, with a search for lower electronic states, in our DFT code, 38 runs (577 atoms): 18 to 149 s each on one H100.", "relaxations with a learned potential, and not DFT, 12 runs (577 atoms): 5 to 37 s each on one shared H100.", "r²SCAN relaxation of the host after the guest has left, in the dipole's cell, with a search for lower electronic states, in our DFT code, 3 runs (576 atoms): 20 to 52 s each on one H100.", "HSE06 single point of the defect in the dipole's cell, with a search for lower electronic states, in our DFT code, 4 runs (577 atoms): 33 to 36 s each on one H100.", "HSE06 single point of the host alone in the dipole's cell, with a search for lower electronic states, in our DFT code (576 atoms): 33 s on one H100.", "r²SCAN relaxation of carriers that the clean core traps, in the dipole's cell, with a search for lower electronic states, in our DFT code, 2 runs (576 atoms): 23 to 29 s each on one H100.", "dielectric-dependent r²SCAN hybrid single point of the defect in the dipole's cell, with a search for lower electronic states, in our DFT code (577 atoms): 40 s on one H100.", "dielectric-dependent r²SCAN hybrid single point of the host alone in the dipole's cell, with a search for lower electronic states, in our DFT code (576 atoms): 44 s on one H100.", "r²SCAN relaxation of the host alone in the perfect supercell, with a search for lower electronic states, in our DFT code (576 atoms): 20 s on one H100.", "r²SCAN relaxation of the defect in the perfect supercell, with a search for lower electronic states, in our DFT code, 8 runs (577 atoms): 18 to 27 s each on one H100.", "HSE06 single point of the defect in the perfect supercell, with a search for lower electronic states, in our DFT code, 2 runs (577 atoms): 32 to 39 s each on one H100.", "HSE06 single point of the host alone in the perfect supercell, with a search for lower electronic states, in our DFT code (576 atoms): 32 s on one H100.", "dielectric-dependent r²SCAN hybrid single point of the defect in the perfect supercell, with a search for lower electronic states, in our DFT code (577 atoms): 39 s on one H100.", "dielectric-dependent r²SCAN hybrid single point of the host alone in the perfect supercell, with a search for lower electronic states, in our DFT code (576 atoms): 41 s on one H100."]}